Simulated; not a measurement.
{"formula": "Sr2NiIr3Sb4", "space_group": "P-4m2", "property": "Mössbauer parameters", "of": {"nucleus": "193Ir"}, "method": {"name": "r²SCAN", "program": "dft", "known_error": "These runs use's own PAW data, which differ from the ground state's."}, "notes": ["Spin–orbit coupling is left out, which can move the gradients at and beside Ir and Sb. In our tests it moved some heavy elements' by next to nothing, and Bi's in Bi₂Se₃ by over half."], "caution": "Some of these results are doubtful; see the notes after them.", "values": {"sites": {"Ir1": {"isomer_shift_mm_per_s": -0.63, "quadrupole_splitting_mm_per_s": 0.3, "Vzz_1e21_V_per_m2": 1.92, "asymmetry": 0, "Vzz_axis": "along c"}, "Ir2": {"isomer_shift_mm_per_s": 0.04, "quadrupole_splitting_mm_per_s": -0.94, "Vzz_1e21_V_per_m2": -6.06, "asymmetry": 0.25, "Vzz_axis": "along c (towards a neighbouring Sb)"}}, "mean_isomer_shift_mm_per_s": -0.18}, "structure": {"cell": {"a": 4.608, "c": 10.366}, "sites": [["Sr", "2g", 0, 0.5, 0.2461], ["Ni", "1a", 0, 0, 0], ["Ir", "1b", 0.5, 0.5, 0], ["Ir", "2g", 0, 0.5, 0.6226], ["Sb", "1c", 0.5, 0.5, 0.5], ["Sb", "1d", 0, 0, 0.5], ["Sb", "2g", 0, 0.5, 0.8766]], "relaxed_in": "r²SCAN", "starting_structure": "a calculated one from the Alexandria database"}, "ground_state": {"method": "r²SCAN", "program": "dft", "energy_above_hull_meV_per_atom": 40, "magnetic_order": "none"}, "notes_on_the_results": {"notes": ["The parameters are for atoms at rest. Velocities are for the γ ray of 73 keV. The splitting has the sign of eQVzz, for the ground level's tabulated quadrupole moment Q of +751 mb (Stone, IAEA, INDC(NDS)-0833, 2021). A site's number counts its element's sites in the structure's order.", "At Ir1, a coarser mesh of k-points changes the quadrupole splitting by 0.04 mm/s.", "By Löwdin's projections in the DFT code, Ir1's d orbitals hold 8.30 electrons, and dxy + dx²−y² − (dxz + dyz)/2 − dz² is −0.14, with z along the axis of Vzz; Ir2's d orbitals hold 8.26 electrons, and dxy + dx²−y² − (dxz + dyz)/2 − dz² is −0.15, with z along the axis of Vzz. These counts move charge from anions to cations, so they compare only between sites with like neighbours, and to about 0.03 electron. A positive imbalance makes Vzz more positive, but uneven p orbitals, which aren't counted, often outweigh it.", "The isomer shift is against Ir metal, from the density at the nucleus by a straight line that is fitted to the measured shifts of 7 sites. So few sites make the known error itself unsure, and five of them are complex ions, which we calculated in salts of our own choice."]}, "run_times": {"this_property": ["r²SCAN single point with electric field gradients (10 atoms, 1,800 k-points): 2.2 min on 4 vCPUs (Intel Xeon).", "r²SCAN single point with electric field gradients on a coarser k-mesh as a check (10 atoms, 864 k-points): 66 s on 4 vCPUs (Intel Xeon).", "r²SCAN single point (10 atoms, 384 k-points): 45 s on 4 vCPUs (AMD EPYC).", "Together these used 16 vCPU-minutes."]}}